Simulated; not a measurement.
{"formula": "WO(SO4)2", "space_group": "P2_1/c", "property": "surface energy and band edges", "of": {"face": "(1 0 0)", "termination": "O, with O at 0.77 Å beneath it as cut"}, "method": {"name": "r²SCAN+rVV10 on a slab, with HSE06 for the band edges that are marked so", "program": "dft", "known_error": "In our tests on ten faces, ionisation energies were on average 0.4 eV off in HSE06 and 0.8 in r²SCAN, and up to 1.1 and 1.7 too low (MgO), and seven faces' affinities 0.3 and 0.4 eV off on average, and up to 0.9 and 1.2; the surface energy is untested."}, "notes": ["Layers, chains or molecules can stay where the learned potential left them, with forces under the limit, so the outer atoms' moves are unsure.", "The cut isn't flat, but goes round some atoms.", "The cut breaks no bond between nearest neighbours.", "The slab is bare and stoichiometric. A learned potential (PET-OMat) chose its cut and starting positions, from which r²SCAN+rVV10 relaxed it, with its middle held. A reconstruction may have been missed.", "The remaining notes are on the crystal's structure and ground state.", "In a wide-gap oxide of Ti, V, Nb, Ta, Mo or W, the gap in r²SCAN+rVV10 is typically 0 to 15% below the measured edge of absorption, by our tests.", "With spin–orbit coupling a gap in r²SCAN+rVV10 is usually too narrow, so it needn't be nearer the real one than the gap without."], "caution": "The crystal's structure or ground state is in some doubt; see the notes after the results.", "structure": {"cell": {"a": 7.429, "b": 11.686, "c": 8.97, "beta": 124.24}, "sites": [["W", "4e", 0.1699, 0.1476, 0.2518], ["S", "4e", 0.0477, 0.6725, 0.0868], ["S", "4e", 0.3146, 0.5255, 0.6395], ["O", "4e", 0.0295, 0.7489, 0.7127], ["O", "4e", 0.059, 0.0683, 0.3919], ["O", "4e", 0.1152, 0.2124, 0.6032], ["O", "4e", 0.1481, 0.5925, 0.484], ["O", "4e", 0.2535, 0.5203, 0.7778], ["O", "4e", 0.2592, 0.6577, 0.1283], ["O", "4e", 0.2733, 0.1023, 0.0912], ["O", "4e", 0.4043, 0.1962, 0.4315], ["O", "4e", 0.4703, 0.0621, 0.7884]], "relaxed_in": "r²SCAN+rVV10", "starting_structure": "a measured one from the Crystallography Open Database", "slab": {"atoms": 144, "thickness_A": 18.4, "surface_cell": {"a": 8.97, "b": 11.69, "gamma": 90.0}}}, "values": {"surface_energy_J_per_m2": 0.13, "cleavage_energy_meV_per_A2": 15.8, "ionisation_energy_eV": 9.43, "electron_affinity_eV": 5.2, "ionisation_energy_hse06_eV": 10.34, "electron_affinity_hse06_eV": 4.88, "gap_at_face_eV": 4.23, "tensile_surface_stress_averaged_over_directions_N_per_m": 0.0, "outer_atoms_move_out_from_slab_middle_A": {"O": 0.0}}, "ground_state": {"method": "r²SCAN+rVV10", "program": "dft", "energy_above_hull_meV_per_atom": 0, "magnetic_order": "none"}, "notes_on_the_results": {"notes": ["The values leave out spin–orbit coupling, which takes the crystal's gap from 4.23 to 4.12 eV, and can move both band edges.", "The remaining notes are on the crystal's structure and ground state.", "The ground state's band edges weren't searched for again with spin–orbit coupling, so its gap with that may be too wide."]}, "run_times": {"this_property": ["The learned potential PET-OMat, first guess at the structure, which DFT may not use (48 atoms): 17 s on 4 vCPUs (Intel Xeon).", "The learned potential PET-OMat, screening and relaxations of candidate slabs, 4 runs: from 11 s (at most 128 atoms) to 15 min (at most 200 atoms, 6 faces) on 16 vCPUs (AMD EPYC), summing to 32 min.", "r²SCAN+rVV10 relaxation in a fixed cell, 4 runs (4 k-points, cell with vacuum): from 52 s (96 atoms, 6 steps) to 3.1 min (144 atoms, 13 steps) on 16 vCPUs (AMD EPYC), summing to 8.6 min.", "r²SCAN+rVV10 single point, 8 runs: from 14 s (48 atoms, 24 k-points) to 94 s (192 atoms, 6 k-points, cell with vacuum) on 16 vCPUs (AMD EPYC), summing to 6.4 min.", "r²SCAN+rVV10 single point with band energies, 4 runs: from 9 s (48 atoms, 12 k-points, bands at 1 k-point) to 3.5 min (192 atoms, 6 k-points, bands at 17 k-points, cell with vacuum) on 16 vCPUs (AMD EPYC), summing to 6.0 min.", "HSE06 single point with band energies (48 atoms, 12 k-points, bands at 3 k-points): 33 s on 32 vCPUs (AMD EPYC).", "HSE06 single point, 2 runs (cell with vacuum): 3.1 min (144 atoms, 2 k-points) and 3.1 min (96 atoms, 4 k-points) on 16 vCPUs (AMD EPYC).", "Together these used 16 vCPU-hours.", "These runs were for 2 cuts of its faces together."]}}